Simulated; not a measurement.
{"formula": "C7H6BNO2", "space_group": "Fdd2", "property": "relaxed structure and formation energy", "method": {"name": "r²SCAN+rVV10", "program": "dft", "known_error": "On molecular and organic crystals with hydrogen in our tests, none with a Hubbard U, it put 14 formation energies 0.1 eV per atom below their measured enthalpies, and made volumes 5% too small, on average. Its competing phases and elements may have used any of our builds. Put on one zero, their energies agreed within 0.13 meV per atom in nine of ten, but about one magnetic run in fifty ended in another state."}, "notes": ["The hull is built from a list of measured and predicted phases of these elements, in the same method. Most of those were relaxed by a learned potential and then loosely by DFT, which in a few left the potential's cell as it was.", "The formation energy leaves out zero-point energy, which matters with so much hydrogen.", "The cohesive energy is relative to free atoms, and not to free molecules.", "An organic compound can lie far above the hull and still keep, since its bonds change only over high barriers.", "The groups are judged by their atoms' distances, and leave out bonds to metals.", "A label such as C1 counts that element's sites, in the structure's order.", "The formation energy is relative to graphite, H₂ molecules, α-rhombohedral B, O₂ molecules and N₂ molecules.", "Our list of phases has no other structure of this formula, so none was compared.", "In a crystal of molecules, the gap in r²SCAN+rVV10 was typically 35 to 45% narrower than by G₀W₀ in our tests."], "values": {"formation_energy_eV_per_atom": -0.289, "energy_above_hull_meV_per_atom": 327, "cohesive_energy_eV_per_atom": 5.28, "band_gap_eV": 3.72, "gap_is_direct": false, "least_direct_gap_eV": 3.73, "density_g_per_cm3": 1.51, "volume_Å3_per_atom": 9.48, "magnetic_order": "none", "covalent_groups_of_non_metals_per_formula_unit": {"C7H6BNO2": 1}, "dimensions_of_bonding": 0, "is_polar": true, "nearest_neighbours_Å": {"H–O": 1.0, "C–H": 1.08, "C–N": 1.29, "B–O": 1.34, "C–C": 1.38, "O–N": 1.4}, "neighbours": {"C1": "2 C at 1.39 and 1.40 Å and 1 B at 1.54 Å", "C2, C3, C4 and C6": "1 H at 1.08 to 1.09 Å and 2 C at 1.38 to 1.40 Å (C–C–C 119 to 121°)", "C5": "3 C (2 at 1.40 and 1 at 1.44 Å)", "C7": "1 H at 1.09 Å, 1 N at 1.29 Å and 1 C at 1.44 Å (N–C–C 127°)", "H1, H2, H3, H4 and H6": "1 C at 1.08 to 1.09 Å", "H5": "1 O at 1.00 Å, facing 1 N at 1.70 Å (O–H···N 167°)", "B": "2 O at 1.34 and 1.40 Å and 1 C at 1.54 Å", "O1": "1 N at 1.40 Å and 1 B at 1.40 Å (N–O–B 122°)", "O2": "1 H at 1.00 Å and 1 B at 1.34 Å", "N": "1 C at 1.29 Å and 1 O at 1.40 Å (C–N–O 118°)"}, "lowest_mixture_of_other_formulas": [{"formula": "C", "share_of_atoms": 0.382}, {"formula": "NH4B3O5", "space_group": "C2/c", "share_of_atoms": 0.255, "formation_energy_eV_per_atom": -1.793, "structure_is_from": "the Materials Project"}, {"formula": "CH4", "space_group": "I-43m", "share_of_atoms": 0.147, "formation_energy_eV_per_atom": -0.258, "structure_is_from": "the Materials Project"}, {"formula": "NH3·H2O", "space_group": "Pbca", "share_of_atoms": 0.137, "formation_energy_eV_per_atom": -0.675}, {"formula": "NH3", "space_group": "P2_13", "share_of_atoms": 0.078, "formation_energy_eV_per_atom": -0.365, "structure_is_from": "the Materials Project"}], "energy_above_that_mixture_meV_per_atom": 327}, "structure": {"cell": {"a": 11.129, "b": 30.007, "c": 7.719}, "sites": [["C", "16b", 0.0186, 0.1426, 0], ["C", "16b", 0.0343, 0.0625, 0.9729], ["C", "16b", 0.0511, 0.4429, 0.6042], ["C", "16b", 0.0688, 0.105, 0.922], ["C", "16b", 0.0666, 0.3634, 0.6321], ["C", "16b", 0.1012, 0.4061, 0.6846], ["C", "16b", 0.1166, 0.3242, 0.7121], ["H", "16b", 0.0743, 0.0336, 0.9109], ["H", "16b", 0.0788, 0.4759, 0.6451], ["H", "16b", 0.0656, 0.0772, 0.5627], ["H", "16b", 0.0852, 0.1607, 0.5395], ["H", "16b", 0.1172, 0.234, 0.7782], ["H", "16b", 0.1354, 0.1094, 0.8208], ["B", "16b", 0.0461, 0.1912, 0.9498], ["O", "16b", 0.0097, 0.2747, 0.5436], ["O", "16b", 0.1195, 0.2023, 0.8185], ["N", "16b", 0.0919, 0.2834, 0.6762]], "relaxed_in": "r²SCAN+rVV10", "before_relaxation": {"source": "a measured one from the Crystallography Open Database", "space_group": "Fdd2", "cell": {"a": 11.203, "b": 30.39, "c": 8.122}, "sites": [["C", "16b", 0.0162, 0.1429, 0], ["C", "16b", 0.0287, 0.0637, 0.9818], ["C", "16b", 0.0516, 0.4403, 0.6119], ["C", "16b", 0.062, 0.1049, 0.9271], ["C", "16b", 0.0629, 0.3618, 0.6313], ["C", "16b", 0.0974, 0.4037, 0.6879], ["C", "16b", 0.1093, 0.322, 0.707], ["H", "16b", 0.0604, 0.0381, 0.9308], ["H", "16b", 0.0748, 0.4687, 0.6486], ["H", "16b", 0.0864, 0.0761, 0.5455], ["H", "16b", 0.0984, 0.1565, 0.5273], ["H", "16b", 0.114, 0.2268, 0.7831], ["H", "16b", 0.1169, 0.1075, 0.8385], ["B", "16b", 0.0424, 0.1903, 0.9464], ["O", "16b", 0.0076, 0.275, 0.5336], ["O", "16b", 0.112, 0.2, 0.8156], ["N", "16b", 0.0858, 0.282, 0.6685]]}}, "measured": ["Measured at 296 K: a = 11.203 Å, b = 30.390 Å and c = 8.122 Å (Journal of the American Chemical Society, 1997; COD 4117005). The relaxed volume is 6.8% smaller. In the measured cell, the relaxed fractional coordinates put every atom but H within 0.12 Å of its measured place, and every H within 0.28 Å. A measured place of H is often rough, above all where it was found with X-rays, which hardly see H and put it too near the atom that it is bonded to."], "notes_on_the_results": {"notes": ["DFT reaches this structure both by itself and after a learned potential has taken the relaxation's first steps. No distortion of lower symmetry was looked for, except any that an order of spins or orbitals brings, so the crystal may be unstable against one.", "Its volume ends 7% smaller than in the measured structure from which it began. The calculation leaves out thermal and zero-point expansion.", "The strongest bonds, judged by their lengths, form separate C₇H₆BO₂N groups, and the shortest contact between those is H–N at 1.70 Å. Between atoms other than H it is O–N at 2.69 Å.", "No moments survive from a start with parallel spins.", "The band gap is indirect, from a point near k = (0, 0, 0.34) to Γ. At their nearest, the two edges' k-points lie 0.28 Å⁻¹ apart. The least direct gap lies at Γ. Here k is in the reciprocal axes of the conventional cell."]}, "run_times": {"relaxation_and_ground_state": ["The learned potential PET-MAD, first guess at the structure, which DFT may not use (68 atoms): 22 s on 4 vCPUs (AMD EPYC).", "r²SCAN+rVV10 single point, 2 runs (68 atoms, 15 k-points, spin-polarised): 20 to 22 s each on 16 vCPUs (Intel Xeon).", "r²SCAN+rVV10 relaxation, 4 runs (68 atoms): from 23 s (15 k-points, 7 steps) to 40 s (9 k-points, 12 steps) on 16 vCPUs (Intel Xeon), summing to 2.3 min.", "r²SCAN+rVV10 single point with band energies, 2 runs (68 atoms, 15 k-points): 28 s (bands at 11 k-points) and 32 s (bands at 33 k-points) on 16 vCPUs (Intel Xeon).", "Together these used 65 vCPU-minutes."]}}